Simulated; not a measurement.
{"subject": "A step of wet etching: the Ge–Si bond of GeH(GeH₃)₂–SiH₃, attacked in water by HO₂⁻, as an oxidant, with 3 further water molecules", "context": "The cluster is a free molecule that stands for one site of SiGe, with no lattice to hold it. The etchant is met in the SC-1 clean. Clusters and etchants are crossed systematically, so this needn't be a workable etch, and one step's rate isn't a film's etch rate.", "cluster_smiles": "[GeH3][GeH:1]([GeH3])[SiH3:2]", "etchant_smiles": "[O-:3][OH:4]", "numbered_atoms": "1 is the centre, 2 leaves it, and 3 or an atom like it attacks, and parts from 4. Protons on N, O, S and halogens are free to move, so the names are of the starting forms.", "total_charge": -1, "method": {"search": "A learned potential (OrbMol-v2), with a correction for the solvent that we fitted to DFT, searched at random for the complexes, intermediates and saddles, with protons passing directly or by way of the other molecules. It kept only paths on which the named etchant breaks the named bond, though a water may bind the centre too, and which leave the cluster's other bonds whole. So an attack by another of the molecules, on another bond or on a capping group may be faster. Most of that search ran on a quicker network that we taught to copy the potential, which then refined the lowest. A further search sought only a 1,2-shift, in which the oxidant's O binds one end of the bond, and the other end moves on to it as the oxidant splits. All structures are closed shells, so no path by way of radicals, or of the solid's own electrons and holes, was searched.", "structures_and_vibrations": "B3LYP-D4 in PySCF, in a C-PCM continuum of water with SMD's radii (but at least 2 Å for metals), then converged the lowest candidates, followed each saddle downhill to both its ends by relaxations in short steps, and gave the vibrations, by differences of its forces. Its basis is def2-SVP on H to F, and def2-TZVP on heavier atoms without the main groups' f functions, with diffuse functions on N, chalcogens and halogens. Every structure, vibration and energy here is from DFT or beyond. ", "energies": "Final energies are single points by PySCF, in the def2-TZVPD basis with density fitting, in SMD's continuum of water at 25 °C, with SMD18's radii for Br and I and at least 2 Å for each metal. Elements past Kr have def2's scalar-relativistic core potentials, and there is no other relativity, no spin–orbit coupling and no counterpoise correction. The second continuum is C-PCM, with 1.2 times the van der Waals radii (1.32 Å for H, and at least 2.4 Å for metals) and no surface tensions. The values in a vacuum are on the same structures. There most ions with two or more negative charges don't bind their last electrons, which only the basis holds in. CCSD(T) is a composite estimate of its basis limit in a vacuum, with ωB97M-V's solvation energy added: Hartree–Fock in quadruple zeta, MP2's correlation extrapolated from triple and quadruple zeta (both by PySCF), and Psi4's DLPNO-CCSD(T) less its local MP2 in triple zeta, with its normal cut-offs, but for a tight one on pairs and looser ones on triples. The bases are jun-cc-pV(n+d)Z for H, B to F and Al to Cl, cc-pwCVnZ for the d block, and aug-cc-pwCVnZ less its highest diffuse shell for the heavier p block, with core potentials from Cu on. The d block's outer cores and the heavier p block's d shells are correlated, and other cores are frozen. On 14 small reactions of ours, the local approximation was 0.014 eV (0.6% of their mean size) from canonical CCSD(T) on average, and at most 0.04 eV (3%), and bound every complex a little too weakly.", "charges_and_bond_orders": "Charges, Wiberg's bond orders (both in intrinsic atomic orbitals) and frontier levels are ωB97M-V's in SMD. Atoms are numbered by their lines in that point's own structure, and angles are in degrees.", "free_energies": "A free energy adds to each method's energy the zero-point and thermal terms of a rigid rotor and harmonic oscillator, with Grimme's free-rotor entropy for soft modes, at 1 mol/L. Each state is the lowest arrangement that was found for it, with no symmetry number or entropy of conformers, so values are for one bond. Changes of conformer and of hydrogen bonds, the moves of protons away from an intermediate's centre or within the reactants' and products' complexes, and a metal's uptake of water are all taken to be fast.", "barriers_and_rates": "The barrier is the largest rise in free energy along the path, from the separate reactants, their complex, or any intermediate that is reached before that rise's top. B3LYP-D4, with estimated thermal terms, judges which minima off the path are so reached. But where such a minimum seemed deep enough to raise the barrier, and its way in lay within about 30 kJ/mol of that top, ωB97M-V at 25 °C settles it for all methods. Every method's barrier is along the path that is lowest by ωB97M-V, which needn't be its own lowest. Rates are Eyring's, with no tunnelling or recrossing. The continuum is that of pure water at 25 °C at every temperature, which is a rough stand-in for a hot or concentrated bath, and its own entropy is counted in the energy. Bringing molecules together costs a gas's entropy here, so a barrier from the separate reactants probably grows too fast with temperature, by roughly 15 kJ/mol in 100 K, and these rates give no reliable activation energy."}, "known_errors": "These calculations missed their check against measurements, in every method. On 31 measured rates of molecules in water, ωB97M-V's barriers are 13 kJ/mol (17%) off on average, which is over a hundredfold in rate. It orders 49 of 53 clearly different pairs of molecules' rates rightly, but its differences are about as far off as the measured ones are large. Against 19 etch rates of Si, Ge and their compounds, each taken as one site's barrier, it's 27 kJ/mol (30%) off, and orders only 16 of 21 clear pairs rightly, so it doesn't predict selectivities. Its 22 activation energies are 30 kJ/mol (51%) too low on average. No molecule tested an oxidation, fluoride's attack on Si, or any bond of Si or Ge but Si–O, and nothing tested HfO₂, ZrO₂, a low-k film or any III–V compound but AlN. For bonds of Ge, ωB97M-V rightly makes SiGe slower than Si in TMAH, but with a barrier 40 kJ/mol (46%) too high. That of Ge in H₂O₂ is 57 (83%) too high, which wrongly makes it slower than Si there, though it really etches far faster. In our oxidations by peroxides, ωB97M-V is on average 14 kJ/mol (about 12% of the barrier) above CCSD(T) at 100 highest saddles whose O–O is over 1.7 Å, by up to 49, but on average level with it at 292 shorter ones. So a barrier with a long O–O is probably too high, and its choice between two mechanisms with unlike O–O lengths is unreliable. The products' complex is the lowest oxidised form that was found, which may lie further steps beyond the last saddle. In our own tests, three new searches in place of the one, with an earlier and less thorough way of following them up, moved 102 barriers by 4 kJ/mol (6%) on average, 13 of them by over 10, and by at most 26. Converging and vibrating the structures again in a triple-zeta basis on every atom moved 21 smaller cases' barriers by 1.2 kJ/mol (1.4%) on average, and by at most 4. The forces leave out the grid's response. Adding it, on a finer grid, moved 34 structures' free energies by 0.3 kJ/mol on average (0.4% of a typical barrier), and by at most 3.", "separate_reactants": {"about": "The zero of every level is the cluster alone at 1 mol/L, and the etchant together with its waters at 1 mol/L, each in the continuum. The etchant's waters are arranged as in a further search, for forms with fewer hydrogen bonds, whose softer vibrations lower the free energy. ", "cluster": {"centre": "Ge2", "centre's_charge": -0.03, "centre's_neighbours": [{"atoms": "Ge2–Si1", "group": "SiH₃, which leaves", "length_ang": 2.389, "bond_order": 1.0, "charge": 0.44}, {"atoms": "Ge2–Ge3", "group": "GeH₃", "length_ang": 2.439, "bond_order": 0.99, "charge": 0.28, "angle_from_the_leaving_atom": 110}, {"atoms": "Ge2–Ge4", "group": "GeH₃", "length_ang": 2.439, "bond_order": 0.99, "charge": 0.28, "angle_from_the_leaving_atom": 111}, {"atoms": "Ge2–H8", "group": "H", "length_ang": 1.548, "bond_order": 0.96, "charge": -0.06, "angle_from_the_leaving_atom": 109}], "highest_filled_eV": -9.323, "lowest_empty_eV": 1.135}, "etchant_with_its_waters": {"molecules": "HO₂⁻ + 3 H₂O", "highest_filled_eV": -8.871, "imaginary_modes_counted_as_real_per_cm": ["54i"]}}, "mechanism": "oxidation in several steps", "lowest_path_found": [{"point": "the reactants' complex", "molecules": "Ge₃SiH₁₀ + HO₂⁻ + 3 H₂O", "free_energy_at_25_C_kJ_per_mol": {"ωB97M-V": 29.0, "PBE0-D3(BJ)": 29.4, "r²SCAN-D4": 29.1, "LC-ωPBE-D3(BJ)": 30.3, "ωB97M-V in C-PCM": 43.4}, "energy_without_thermal_terms_by_ωB97M-V_kJ_per_mol": -28.9, "centre": "Ge2", "centre's_charge": -0.03, "centre's_neighbours": [{"atoms": "Ge2–Si4", "group": "SiH₃, which leaves", "length_ang": 2.39, "bond_order": 0.99, "charge": 0.44}, {"atoms": "Ge2–Ge1", "group": "GeH₃", "length_ang": 2.438, "bond_order": 0.99, "charge": 0.29, "angle_from_the_leaving_atom": 115}, {"atoms": "Ge2–Ge3", "group": "GeH₃", "length_ang": 2.44, "bond_order": 0.99, "charge": 0.28, "angle_from_the_leaving_atom": 112}, {"atoms": "Ge2–H13", "group": "H", "length_ang": 1.551, "bond_order": 0.96, "charge": -0.06, "angle_from_the_leaving_atom": 107}]}, {"point": "saddle 1", "what": "Between the two ends of its descents, Si4–O6 forms.", "unstable_mode_per_cm": "73i", "that_mode_mostly_changes": ["Si4–O6"], "free_energy_at_25_C_kJ_per_mol": {"ωB97M-V": 44.6, "PBE0-D3(BJ)": 48.0, "r²SCAN-D4": 43.5, "LC-ωPBE-D3(BJ)": 51.4, "ωB97M-V in C-PCM": 42.8}, "energy_without_thermal_terms_by_ωB97M-V_kJ_per_mol": -31.8, "centre": "Ge2", "centre's_charge": -0.03, "centre's_neighbours": [{"atoms": "Ge2–Si4", "group": "SiH₃(O), which leaves", "length_ang": 2.39, "bond_order": 0.97, "charge": 0.5}, {"atoms": "Ge2–Ge1", "group": "GeH₃", "length_ang": 2.439, "bond_order": 0.99, "charge": 0.27, "angle_from_the_leaving_atom": 116}, {"atoms": "Ge2–Ge3", "group": "GeH₃", "length_ang": 2.439, "bond_order": 0.99, "charge": 0.27, "angle_from_the_leaving_atom": 112}, {"atoms": "Ge2–H13", "group": "H", "length_ang": 1.555, "bond_order": 0.95, "charge": -0.08, "angle_from_the_leaving_atom": 108}], "other_changing_bonds": [{"atoms": "Si4–O6", "length_ang": 2.403, "bond_order": 0.14}], "other_imaginary_modes_counted_as_real_per_cm": ["43i"]}, {"point": "intermediate 1", "what": "an intermediate with the bond whole", "molecules": "Ge₃SiH₁₁O₂⁻ + 3 H₂O", "free_energy_at_25_C_kJ_per_mol": {"ωB97M-V": 32.1, "PBE0-D3(BJ)": 35.6, "r²SCAN-D4": 29.2, "LC-ωPBE-D3(BJ)": 42.9, "ωB97M-V in C-PCM": 29.0}, "energy_without_thermal_terms_by_ωB97M-V_kJ_per_mol": -45.5, "centre": "Ge2", "centre's_charge": -0.07, "centre's_neighbours": [{"atoms": "Ge2–Si4", "group": "SiH₃(O), which leaves", "length_ang": 2.425, "bond_order": 0.89, "charge": 0.59}, {"atoms": "Ge2–Ge1", "group": "GeH₃", "length_ang": 2.442, "bond_order": 0.98, "charge": 0.25, "angle_from_the_leaving_atom": 124}, {"atoms": "Ge2–Ge3", "group": "GeH₃", "length_ang": 2.447, "bond_order": 0.99, "charge": 0.26, "angle_from_the_leaving_atom": 110}, {"atoms": "Ge2–H13", "group": "H", "length_ang": 1.557, "bond_order": 0.96, "charge": -0.08, "angle_from_the_leaving_atom": 107}]}, {"point": "saddle 2", "what": "Between the two ends of its descents, Ge2–Si4 breaks.", "unstable_mode_per_cm": "62i", "that_mode_mostly_changes": ["Ge2–Si4"], "free_energy_at_25_C_kJ_per_mol": {"ωB97M-V": 51.5, "PBE0-D3(BJ)": 51.2, "r²SCAN-D4": 37.3, "LC-ωPBE-D3(BJ)": 79.1, "ωB97M-V in C-PCM": 38.8}, "energy_without_thermal_terms_by_ωB97M-V_kJ_per_mol": -24.8, "centre": "Ge2", "centre's_charge": -0.2, "centre's_neighbours": [{"atoms": "Ge2–Si4", "group": "SiH₃(O), which leaves", "length_ang": 2.766, "bond_order": 0.44, "charge": 0.83}, {"atoms": "Ge2–Ge1", "group": "GeH₃", "length_ang": 2.471, "bond_order": 0.99, "charge": 0.21, "angle_from_the_leaving_atom": 124}, {"atoms": "Ge2–Ge3", "group": "GeH₃", "length_ang": 2.472, "bond_order": 0.99, "charge": 0.2, "angle_from_the_leaving_atom": 119}, {"atoms": "Ge2–H13", "group": "H", "length_ang": 1.585, "bond_order": 0.94, "charge": -0.12, "angle_from_the_leaving_atom": 110}]}, {"point": "intermediate 2", "what": "an intermediate with the bond broken and nothing in its place", "molecules": "Ge₃H₇⁻ + SiH₄O₂ + 3 H₂O", "free_energy_at_25_C_kJ_per_mol": {"ωB97M-V": 20.5, "PBE0-D3(BJ)": 30.7, "r²SCAN-D4": 24.7, "LC-ωPBE-D3(BJ)": 51.9, "ωB97M-V in C-PCM": 7.5}, "energy_without_thermal_terms_by_ωB97M-V_kJ_per_mol": -55.5, "centre": "Ge2", "centre's_charge": -0.41, "centre's_neighbours": [{"atoms": "Ge2–Si4", "group": "SiH₃(O), which leaves", "length_ang": 4.333, "bond_order": 0, "charge": 1.0}, {"atoms": "Ge2–Ge1", "group": "GeH₃", "length_ang": 2.501, "bond_order": 0.99, "charge": 0.16, "angle_from_the_leaving_atom": 131}, {"atoms": "Ge2–Ge3", "group": "GeH₃", "length_ang": 2.493, "bond_order": 1.0, "charge": 0.17, "angle_from_the_leaving_atom": 71}, {"atoms": "Ge2–H13", "group": "H", "length_ang": 1.6, "bond_order": 0.95, "charge": -0.13, "angle_from_the_leaving_atom": 132}]}, {"point": "saddle 3", "what": "Between the two ends of its descents, Ge2–O6 forms and O5–O6 breaks.", "unstable_mode_per_cm": "381i", "that_mode_mostly_changes": ["O5–O6", "Ge2–O6"], "free_energy_at_25_C_kJ_per_mol": {"ωB97M-V": 59.3, "PBE0-D3(BJ)": 63.4, "r²SCAN-D4": 35.8, "LC-ωPBE-D3(BJ)": 106.3, "ωB97M-V in C-PCM": 44.2}, "energy_without_thermal_terms_by_ωB97M-V_kJ_per_mol": -9.5, "centre": "Ge2", "centre's_charge": -0.36, "centre's_neighbours": [{"atoms": "Ge2–Si4", "group": "SiH₃(O), which leaves", "length_ang": 5.147, "bond_order": 0, "charge": 1.03}, {"atoms": "Ge2–Ge1", "group": "GeH₃", "length_ang": 2.491, "bond_order": 0.99, "charge": 0.17, "angle_from_the_leaving_atom": 102}, {"atoms": "Ge2–Ge3", "group": "GeH₃", "length_ang": 2.501, "bond_order": 0.97, "charge": 0.16, "angle_from_the_leaving_atom": 161}, {"atoms": "Ge2–O6", "group": "OH(O)", "length_ang": 2.758, "bond_order": 0.12, "charge": -0.42, "hydrogen_bonds_accepted": 0, "angle_from_the_leaving_atom": 14}, {"atoms": "Ge2–H13", "group": "H", "length_ang": 1.599, "bond_order": 0.94, "charge": -0.14, "angle_from_the_leaving_atom": 92}], "other_changing_bonds": [{"atoms": "O5–O6", "length_ang": 1.589, "bond_order": 0.89}]}, {"point": "the products' complex", "molecules": "Ge₃H₈O + SiH₃O⁻ + 3 H₂O", "free_energy_at_25_C_kJ_per_mol": {"ωB97M-V": -398.7, "PBE0-D3(BJ)": -382.7, "r²SCAN-D4": -394.8, "LC-ωPBE-D3(BJ)": -389.9, "ωB97M-V in C-PCM": -393.3}, "energy_without_thermal_terms_by_ωB97M-V_kJ_per_mol": -472.8, "centre": "Ge2", "centre's_charge": 0.57, "centre's_neighbours": [{"atoms": "Ge2–Si4", "group": "SiH₃(O), which leaves", "length_ang": 4.705, "bond_order": 0, "charge": 1.0}, {"atoms": "Ge2–Ge1", "group": "GeH₃", "length_ang": 2.442, "bond_order": 0.96, "charge": 0.25}, {"atoms": "Ge2–Ge3", "group": "GeH₃", "length_ang": 2.445, "bond_order": 0.95, "charge": 0.25}, {"atoms": "Ge2–O6", "group": "OH", "length_ang": 1.831, "bond_order": 0.75, "charge": -0.87, "hydrogen_bonds_accepted": 1}, {"atoms": "Ge2–H13", "group": "H", "length_ang": 1.547, "bond_order": 0.94, "charge": -0.09}], "imaginary_modes_counted_as_real_per_cm": ["12i"]}], "barrier": {"at_25_C_kJ_per_mol": {"ωB97M-V": 59.3, "PBE0-D3(BJ)": 63.4, "r²SCAN-D4": 43.5, "LC-ωPBE-D3(BJ)": 106.3, "ωB97M-V in C-PCM": 44.2}, "range_over_the_methods_kJ_per_mol": 62.8, "that_range_as_percent_of_ωB97M-V's_barrier": 106, "by_ωB97M-V_it_runs": "from the separate reactants to saddle 3", "its_parts_by_ωB97M-V_kJ_per_mol": {"energy_in_a_vacuum": -111.5, "the_continuum": 102.1, "zero_point_energy": 9.0, "thermal_enthalpy": -2.8, "minus_T_times_entropy": 62.5}, "the_same_rise_by_the_structures'_B3LYP-D4_kJ_per_mol": 63.7}, "rates": [{"celsius": 25, "barrier_by_ωB97M-V_kJ_per_mol": 59.3, "log10_of_the_rate_per_second_with_1_mol_per_L_of_etchant": {"ωB97M-V": 2.4, "PBE0-D3(BJ)": 1.7, "r²SCAN-D4": 5.2, "LC-ωPBE-D3(BJ)": -5.8, "ωB97M-V in C-PCM": 5.0}, "log10_of_the_dilute_rate_constant_from_the_separate_reactants_by_ωB97M-V_L_per_mol_s": 2.4}, {"celsius": 80, "barrier_by_ωB97M-V_kJ_per_mol": 70.3, "log10_of_the_rate_per_second_with_1_mol_per_L_of_etchant": {"ωB97M-V": 2.5, "PBE0-D3(BJ)": 1.8, "r²SCAN-D4": 4.7, "LC-ωPBE-D3(BJ)": -4.5, "ωB97M-V in C-PCM": 4.7}}], "another_path": {"mechanism": "oxidation in several steps", "points": ["the reactants' complex", "saddle 1", "intermediate 1", {"point": "saddle 4", "what": "Between the two ends of its descents, Ge2–O6 forms, Ge2–Si4 breaks and O5–O6 breaks.", "unstable_mode_per_cm": "390i", "that_mode_mostly_changes": ["O5–O6", "Ge2–O6"], "free_energy_at_25_C_kJ_per_mol": {"ωB97M-V": 64.0, "PBE0-D3(BJ)": 57.7, "r²SCAN-D4": 32.0, "LC-ωPBE-D3(BJ)": 91.5, "ωB97M-V in C-PCM": 51.4}, "energy_without_thermal_terms_by_ωB97M-V_kJ_per_mol": -7.3, "centre": "Ge2", "centre's_charge": -0.12, "centre's_neighbours": [{"atoms": "Ge2–Si4", "group": "SiH₃(O), which leaves", "length_ang": 2.598, "bond_order": 0.56, "charge": 0.78}, {"atoms": "Ge2–Ge1", "group": "GeH₃", "length_ang": 2.454, "bond_order": 0.99, "charge": 0.23, "angle_from_the_leaving_atom": 120}, {"atoms": "Ge2–Ge3", "group": "GeH₃", "length_ang": 2.457, "bond_order": 0.98, "charge": 0.23, "angle_from_the_leaving_atom": 120}, {"atoms": "Ge2–O6", "group": "O(O)(Si)", "length_ang": 2.695, "bond_order": 0.13, "charge": -0.56, "hydrogen_bonds_accepted": 1, "angle_from_the_leaving_atom": 38}, {"atoms": "Ge2–H13", "group": "H", "length_ang": 1.572, "bond_order": 0.94, "charge": -0.1, "angle_from_the_leaving_atom": 102}], "other_changing_bonds": [{"atoms": "O5–O6", "length_ang": 1.595, "bond_order": 0.85}]}, "the products' complex"], "barrier_at_25_C_kJ_per_mol": {"ωB97M-V": 64.0, "PBE0-D3(BJ)": 57.7, "r²SCAN-D4": 43.5, "LC-ωPBE-D3(BJ)": 91.5, "ωB97M-V in C-PCM": 51.4}}, "net_reaction": {"about": "That bond's reaction with the neutral reagent, between separate molecules in the continuum with no explicit water, each at 1 mol/L but for water, which is pure. The path's own products may differ from these, as by taking up water. Against eight measured equilibria, ωB97M-V's net reactions are 28 kJ/mol (109%) too favourable for the four in which HF replaces a borate's OH, and 6 (47%) off on average for the rest.", "smiles": "OO + [SiH3][GeH]([GeH3])[GeH3] >> O + [SiH3][O][GeH]([GeH3])[GeH3]", "free_energy_at_25_C_kJ_per_mol": {"ωB97M-V": -414.8, "PBE0-D3(BJ)": -393.4, "r²SCAN-D4": -404.8, "LC-ωPBE-D3(BJ)": -407.7, "CCSD(T)": -420.2, "ωB97M-V in C-PCM": -411.1}, "energy_without_thermal_terms_by_ωB97M-V_kJ_per_mol": -428.8}, "other_saddles_or_held_points": {"about": "These are the structures' own B3LYP-D4 energies, with no thermal terms, above the reactants' complex. None is on the paths above.", "list": [{"between": ["the products' complex", "intermediate 2"], "is_a_saddle": true, "energy_kJ_per_mol": 12.9, "changing_bonds_ang": ["Ge–O 2.72", "O–O 1.61"]}]}, "starts_in_the_search": 15283, "series": ["GeH–SiH₃, with SiH₃ or GeH₃ on the centre, in which what changes is the number of GeH₃ groups on the centre", "GeH(GeH₃)₂–SiH₃ with each etchant"], "structures_ang": {"the separate cluster": ["Si -0.802 1.005 1.896", "Ge -0.627 -0.116 -0.207", "Ge 0.534 1.290 -1.828", "Ge 0.560 -2.231 0.048", "H -1.515 0.162 2.893", "H -1.540 2.289 1.757", "H 0.556 1.301 2.423", "H -2.052 -0.408 -0.736", "H 0.637 0.581 -3.195", "H 1.963 1.597 -1.334", "H -0.204 2.631 -2.033", "H -0.168 -3.163 1.040", "H 0.675 -2.961 -1.307", "H 1.985 -1.978 0.582"], "the reactants' complex": ["Ge -0.859 -1.538 -1.644", "Ge 0.023 0.665 -2.204", "Ge -1.815 2.264 -2.333", "Si 1.777 1.449 -0.781", "O -0.707 -2.065 2.271", "O 0.143 -0.918 1.952", "O 1.164 -0.228 4.279", "O -1.563 1.056 1.612", "O 2.256 -2.012 0.844", "H -1.716 -2.057 -2.820", "H 0.261 -2.568 -1.385", "H -1.765 -1.478 -0.398", "H 0.623 0.559 -3.630", "H -1.301 3.671 -2.706", "H -2.557 2.369 -0.984", "H -2.837 1.823 -3.403", "H 2.129 2.842 -1.169", "H 1.372 1.451 0.646", "H 2.991 0.607 -0.936", "H -1.164 -2.230 1.427", "H 1.910 -0.828 4.425", "H 0.778 -0.511 3.391", "H -0.901 0.303 1.712", "H -1.675 1.165 0.656", "H 1.438 -1.583 1.251", "H 1.996 -2.206 -0.068"], "saddle 1": ["Ge 2.190 0.809 0.634", "Ge 1.589 -1.105 -0.753", "Ge 1.034 -0.328 -2.997", "Si -0.100 -2.543 0.138", "O -2.666 -0.734 0.404", "O -1.240 -0.435 0.310", "O -0.878 0.393 2.768", "O -1.539 2.968 1.840", "O -1.485 1.943 -0.774", "H 2.231 0.431 2.132", "H 1.208 1.983 0.467", "H 3.599 1.316 0.247", "H 2.900 -1.927 -0.908", "H -0.273 0.490 -3.010", "H 0.852 -1.521 -3.964", "H 2.156 0.567 -3.571", "H -1.333 -2.748 -0.672", "H 0.560 -3.898 -0.022", "H -0.336 -2.501 1.602", "H -0.967 0.037 1.824", "H -2.745 -1.538 -0.143", "H 0.068 0.332 2.968", "H -1.519 2.732 0.885", "H -1.292 2.122 2.276", "H -0.677 2.144 -1.269", "H -1.335 1.011 -0.411"], "intermediate 1": ["Ge 2.235 0.842 0.587", "Ge 1.402 -1.105 -0.629", "Ge 1.274 -0.416 -2.974", "Si -0.600 -2.340 -0.038", "O -2.644 -0.729 1.055", "O -1.242 -0.637 0.658", "O -0.587 0.641 2.953", "O -1.434 2.989 1.595", "O -1.463 1.576 -0.855", "H 3.645 1.235 0.081", "H 2.369 0.568 2.105", "H 1.328 2.078 0.418", "H 2.582 -2.120 -0.595", "H 0.462 0.891 -3.133", "H 0.583 -1.486 -3.853", "H 2.670 -0.154 -3.588", "H -1.821 -2.329 -0.912", "H 0.006 -3.611 -0.688", "H -0.780 -2.943 1.318", "H 0.372 0.660 3.091", "H -3.087 -0.968 0.219", "H -0.713 0.114 2.121", "H -1.438 2.606 0.691", "H -1.124 2.243 2.152", "H -0.681 1.669 -1.421", "H -1.314 0.727 -0.359"], "saddle 2": ["Ge -2.060 -2.587 0.636", "Ge -0.132 -1.328 1.533", "Ge 1.552 -1.813 -0.209", "Si -0.303 1.236 2.558", "O 0.341 2.807 0.415", "O 0.044 1.401 0.864", "O -1.538 0.733 -1.274", "O 2.219 1.968 -1.369", "O 0.379 1.066 -3.186", "H -1.840 -4.101 0.356", "H -3.310 -2.523 1.559", "H -2.547 -2.004 -0.723", "H 0.326 -2.336 2.668", "H 2.128 -3.257 -0.265", "H 2.802 -0.892 -0.080", "H 1.011 -1.537 -1.638", "H 0.755 0.777 3.506", "H -0.307 2.720 2.837", "H -1.659 0.869 3.060", "H 0.083 1.780 -3.771", "H -1.018 0.898 -0.452", "H -1.843 -0.185 -1.193", "H 1.065 2.584 -0.232", "H 2.607 1.169 -0.976", "H 1.612 1.628 -2.074", "H -0.367 0.929 -2.547"], "intermediate 2": ["Ge -1.645 -1.718 -1.886", "Ge 0.642 -0.729 -1.660", "Ge 1.337 -2.476 -0.023", "Si 2.575 1.169 1.722", "O 0.743 2.896 1.365", "O 0.920 1.518 1.800", "O -0.297 2.479 -0.998", "O -1.442 0.034 1.583", "O -2.789 1.538 -0.282", "H -1.805 -3.063 -2.662", "H -2.668 -0.767 -2.588", "H -2.324 -2.008 -0.511", "H 1.235 -1.519 -2.918", "H 0.640 -2.295 1.360", "H 2.858 -2.451 0.326", "H 1.066 -3.973 -0.378", "H 2.633 -0.225 2.207", "H 3.308 2.093 2.616", "H 3.061 1.299 0.333", "H -0.592 0.521 1.656", "H 0.334 2.765 0.444", "H 0.122 1.626 -1.273", "H -1.203 -0.812 1.173", "H -2.375 0.940 0.390", "H -3.101 0.944 -0.983", "H -1.234 2.217 -0.813"], "saddle 3": ["Ge 0.338 -2.377 -0.416", "Ge -0.107 -0.473 -1.958", "Ge 1.389 -1.321 -3.776", "Si -2.798 2.720 1.050", "O -1.463 1.798 1.461", "O -1.014 1.140 0.086", "O 1.551 1.880 0.475", "O 1.975 -0.117 2.299", "O -0.694 -0.382 2.952", "H 0.310 -3.835 -0.978", "H 1.736 -2.287 0.274", "H -0.657 -2.435 0.787", "H -1.437 -1.124 -2.560", "H 1.223 -0.548 -5.121", "H 1.284 -2.823 -4.192", "H 2.898 -1.136 -3.429", "H -3.276 3.266 2.343", "H -3.846 1.880 0.423", "H -2.414 3.815 0.129", "H 2.062 1.670 -0.322", "H -1.064 0.395 2.474", "H 1.791 1.170 1.125", "H 1.035 -0.239 2.583", "H -0.050 1.412 0.129", "H 2.163 -0.903 1.761", "H -0.934 -1.144 2.400"], "the products' complex": ["Ge 1.935 -0.155 -2.210", "Ge 2.023 0.136 0.214", "Ge 1.609 2.417 0.989", "Si -1.680 -2.225 -1.474", "O -1.383 -0.981 -0.495", "O 0.772 -0.967 0.967", "O -0.302 -0.059 3.267", "O -1.747 1.519 -1.274", "O -2.723 -0.489 1.790", "H 0.810 0.692 -2.831", "H 3.277 0.276 -2.840", "H 1.683 -1.638 -2.552", "H 3.354 -0.391 0.799", "H 1.497 2.463 2.529", "H 0.295 2.977 0.403", "H 2.758 3.351 0.555", "H -3.011 -2.861 -1.217", "H -0.667 -3.319 -1.339", "H -1.681 -1.838 -2.920", "H -0.062 -0.990 0.391", "H -0.046 0.873 3.336", "H 0.158 -0.383 2.444", "H -1.023 2.011 -0.859", "H -1.597 0.568 -0.992", "H -2.271 -0.698 0.927", "H -1.978 -0.288 2.392"], "saddle 4": ["Ge -0.201 -0.805 -2.459", "Ge 0.779 -1.746 -0.416", "Ge -1.022 -3.026 0.659", "Si 2.389 -0.324 1.045", "O 0.812 1.868 1.891", "O 0.857 0.504 1.067", "O 0.423 3.513 -0.347", "O -2.032 2.385 -1.150", "O -1.904 0.479 0.821", "H -1.688 -0.416 -2.273", "H -0.157 -1.763 -3.679", "H 0.528 0.488 -2.906", "H 1.737 -2.864 -0.964", "H -2.409 -2.801 0.007", "H -1.182 -2.637 2.151", "H -0.779 -4.558 0.643", "H 2.715 -1.543 1.855", "H 3.024 0.731 1.955", "H 3.345 -0.243 -0.106", "H -2.050 1.695 -0.441", "H 1.731 1.884 2.229", "H 0.603 2.974 0.454", "H -1.927 1.879 -1.970", "H -2.238 0.768 1.683", "H -0.930 0.404 0.940", "H -0.425 3.152 -0.688"]}, "run_times": ["search by a learned potential (OrbMol-v2) plus a model of solvation, 3 runs (26 atoms): 310 to 762 s each on 32 vCPUs (AMD EPYC, Intel Xeon).", "convergence of saddles, with the descents to their ends, by B3LYP-D4 in C-PCM water, in PySCF, 5 runs (26 atoms): 1,151 to 2,398 s each on 8 vCPUs (AMD EPYC).", "relaxation of the lowest candidates by B3LYP-D4 in C-PCM water, in PySCF, 5 runs (15 to 26 atoms): 223 to 639 s each on 8 vCPUs (AMD EPYC, Intel Xeon).", "vibrations by B3LYP-D4 in C-PCM water, in PySCF, 10 runs (26 atoms): 506 to 740 s each on 32 vCPUs (AMD EPYC, Intel Xeon).", "def2-TZVPD single points in PySCF, in four functionals in SMD water, and in ωB97M-V also in C-PCM and a vacuum, 16 runs (3 to 26 atoms): 18 to 1,649 s each on 4 vCPUs (AMD EPYC, Intel Xeon).", "search by a learned potential (OrbMol-v2) plus a model of solvation, 4 runs (12 to 15 atoms): 20 to 329 s each on 16 vCPUs (AMD EPYC).", "relaxation of the lowest candidates by B3LYP-D4 in C-PCM water, in PySCF, 5 runs (3 to 14 atoms): 17 to 139 s each on 4 vCPUs (AMD EPYC).", "vibrations by B3LYP-D4 in C-PCM water, in PySCF, 2 runs (14 to 15 atoms): 206 to 231 s each on 16 vCPUs (AMD EPYC).", "vibrations by B3LYP-D4 in C-PCM water, in PySCF, 4 runs (3 to 12 atoms): 7 to 170 s each on 4 vCPUs (AMD EPYC).", "search by a learned potential (OrbMol-v2) plus a model of solvation, with no result as it stopped with an error: 42 s on 16 vCPUs (Intel Xeon).", "search by a learned potential (OrbMol-v2) plus a model of solvation, 2 runs (3 to 4 atoms): 10 to 60 s each on 4 vCPUs (AMD EPYC)."]}